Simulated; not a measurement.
{"formula": "In3BiSe", "space_group": "P2_1/m", "property": "Bader charges", "method": {"name": "r²SCAN+rVV10, with Bader's analysis of the density", "program": "our DFT code", "known_error": "In our tests on over 100 crystals, our DFT code's and VASP's mean charges of an element differed by 0.01 e in the median, and by about 0.3 e at most, in perchlorates, where our DFT code's match a calculation with all the electrons."}, "notes": ["Sites are numbered by element in the order of the structure's list, and are given only where an element's atoms differ by 0.05 e or more.", "A Bader charge is not an oxidation state: in a salt it's usually smaller, and in an alloy it also counts how the atoms share the space.", "Our own script averages the atoms' charges, and gives any maximum of the density on a bond between two like atoms of a non-metal or metalloid to those atoms.", "Electrons between the atoms, as in an electride, count as an atom's unless the density has a maximum there.", "The values leave out spin–orbit coupling."], "caution": "The crystal's structure or ground state is in some doubt; see the notes after the results.", "values": {"mean_charges_e": {"In": 0.43, "Bi": -0.37, "Se": -0.92}, "charges_of_unlike_sites_e": {"In1": 0.55, "In2": 0.52, "In3": 0.22}, "mean_basin_volumes_Å3": {"In": 26.9, "Bi": 35.8, "Se": 33.3}}, "structure": {"cell": {"a": 6.88, "b": 4.4, "c": 10.348, "beta": 107}, "sites": [["In", "2e", 0.0309, 0.25, 0.1896], ["In", "2e", 0.3118, 0.25, 0.5364], ["In", "2e", 0.6664, 0.25, 0.9767], ["Bi", "2e", 0.4709, 0.25, 0.2182], ["Se", "2e", 0.9736, 0.25, 0.6491]], "relaxed_in": "r²SCAN+rVV10", "starting_structure": "a calculated one from the Alexandria database"}, "ground_state": {"method": "r²SCAN+rVV10", "program": "our DFT code", "energy_above_hull_meV_per_atom": 61, "magnetic_order": "none"}, "notes_on_the_results": {"notes": ["The remaining notes are on the crystal's structure and ground state.", "The ground state's bands, in r²SCAN+rVV10, touch or overlap only slightly, and that functional can close a real gap."]}, "run_times": {"this_property": ["Our DFT code, r²SCAN+rVV10 single point with Bader charges (10 atoms, 140 k-points): 12 s on 16 vCPUs (AMD EPYC)."]}}